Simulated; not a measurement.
{"formula": "Cs2GeBr2Cl4", "space_group": "I4/mmm", "property": "Bader charges", "method": {"name": "r²SCAN+rVV10, with Bader's analysis of the density", "program": "our DFT code", "known_error": "In our tests on over 100 crystals, our DFT code's and VASP's mean charges of an element differed by 0.01 e in the median, and by about 0.3 e at most, in perchlorates, where our DFT code's match a calculation with all the electrons."}, "notes": ["A Bader charge is not an oxidation state: in a salt it's usually smaller, and in an alloy it also counts how the atoms share the space.", "Our own script averages the atoms' charges, and gives any maximum of the density on a bond between two like atoms of a non-metal or metalloid to those atoms.", "The remaining notes are on the crystal's structure and ground state.", "The gap of a halide in r²SCAN+rVV10 is typically 25 to 35% too narrow, by our tests."], "structure": {"cell": {"a": 7.407, "c": 9.997}, "sites": [["Cs", "4d", 0, 0.5, 0.25], ["Ge", "2a", 0, 0, 0], ["Br", "4e", 0, 0, 0.2482], ["Cl", "8h", 0.2218, 0.2218, 0]], "relaxed_in": "r²SCAN+rVV10", "starting_structure": "a calculated one from the Alexandria database"}, "values": {"mean_charges_e": {"Cs": 0.87, "Ge": 1.78, "Br": -0.53, "Cl": -0.62}, "mean_basin_volumes_Å3": {"Cs": 35.6, "Ge": 9.6, "Br": 35.4, "Cl": 30.4}}, "ground_state": {"method": "r²SCAN+rVV10", "program": "our DFT code", "energy_above_hull_meV_per_atom": 4, "magnetic_order": "none"}, "run_times": {"this_property": ["Our DFT code, r²SCAN+rVV10 single point with Bader charges (9 atoms, 5×5×5 k-mesh): 27 s on 4 vCPUs (Intel Xeon)."]}}